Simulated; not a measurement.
{"formula": "Ni2P5O15", "space_group": "P2/c", "property": "Bader charges", "method": {"name": "r²SCAN+U (U = 2.4 eV on Ni), with Bader's analysis of the density", "program": "our DFT code", "known_error": "In our tests on over 100 crystals, our DFT code's and VASP's mean charges of an element differed by 0.01 e in the median, and by about 0.3 e at most, in perchlorates, where our DFT code's match a calculation with all the electrons."}, "notes": ["Sites are numbered by element in the order of the structure's list, and are given only where an element's atoms differ by 0.05 e or more.", "A Bader charge is not an oxidation state: in a salt it's usually smaller, and in an alloy it also counts how the atoms share the space.", "Our own script averages the atoms' charges, and gives any maximum of the density on a bond between two like atoms of a non-metal or metalloid to those atoms.", "Electrons between the atoms, as in an electride, count as an atom's unless the density has a maximum there.", "The remaining notes are on the crystal's structure and ground state.", "r²SCAN+U can choose the wrong magnetic order, or give one to a crystal that really has none."], "caution": "The crystal's structure or ground state is in some doubt; see the notes after the results.", "structure": {"cell": {"a": 5.211, "b": 7.986, "c": 13.278, "beta": 106.89}, "sites": [["Ni", "4g", 0.0722, 0.2017, 0.4697], ["P", "2e", 0, 0.4263, 0.25], ["P", "4g", 0.357, 0.325, 0.894], ["P", "4g", 0.4888, 0.0148, 0.1404], ["O", "2f", 0.5, 0.0951, 0.25], ["O", "4g", 0.0705, 0.3341, 0.1641], ["O", "4g", 0.1602, 0.3024, 0.9542], ["O", "4g", 0.1953, 0.0127, 0.584], ["O", "4g", 0.2477, 0.4507, 0.7985], ["O", "4g", 0.3572, 0.1216, 0.4113], ["O", "4g", 0.3618, 0.1585, 0.8259], ["O", "4g", 0.3599, 0.3685, 0.5487]], "relaxed_in": "r²SCAN+U (U = 2.4 eV on Ni)", "starting_structure": "a calculated one from the Alexandria database"}, "values": {"mean_charges_e": {"Ni": 1.58, "P": 3.89, "O": -1.51}, "charges_of_unlike_sites_e": {"O1": -1.6, "O2": -1.45, "O3": -1.44, "O4": -1.49, "O5": -1.59, "O6": -1.51, "O7": -1.59, "O8": -1.43}, "mean_basin_volumes_Å3": {"Ni": 8.6, "P": 2.8, "O": 15.4}}, "ground_state": {"method": "r²SCAN+U", "program": "our DFT code", "energy_above_hull_meV_per_atom": 70, "magnetic_order": "ferromagnetic"}, "notes_on_the_results": {"notes": ["The remaining notes are on the crystal's structure and ground state.", "The ground state's Fermi level lies about 0.1 eV below a gap of about 3.7 eV, with 2 holes between them for every 44 atoms. A functional without exact exchange, or a high symmetry, can spread out a carrier that the real crystal traps.", "The crystal comes out as a metal with its U, which suits insulators: a U favours moments, and an order of charges or orbitals that would open a gap can be missed."]}, "run_times": {"this_property": ["Our DFT code, r²SCAN+U single point with Bader charges (44 atoms, 168 k-points, spin-polarised): 3.6 min on 16 vCPUs (AMD EPYC)."]}}